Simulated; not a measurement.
{"material": "amorphous Si₀.₆Ge₀.₄O₂ on GaN", "family": "amorphous insulators on GaN and silicon carbide", "design": {"channel": "GaN", "host": "Si", "guest": "Ge", "share": 0.4, "nitrogen": 0}, "what": "one cell of amorphous Si₀.₆Ge₀.₄O₂", "formula": "Ge15O76Si23", "method": "Quenched from the melt with the learned potential PET-MAD, which also gave the vibrations, and relaxed with its cell in r²SCAN (our DFT code). The gap with vibrations is from one snapshot, so its difference from the gap at rest is noisy. A gap is at Γ. It passes over one filled level for every 20 anions, and up to as many empty ones that are spread over fewer than ten atoms. The optical permittivity is from r²SCAN in VASP.", "check_against_measurements": {"summary": "Barriers for holes were compared with 18 photoemission values from three groups, mostly of simple oxides on GaN. A change of insulator within one group's values was 0.63 eV off, against 1.03 eV for predicting no change, but among the metal oxides alone it was hardly better than predicting no change. Barriers for electrons failed the same check (1.6 eV off, no better than no change), and oxynitrides, the interface's own dipole and the other properties are unchecked.", "properties": {"barrier for holes": {"bar": "missed, with an error in a change of 0.63 eV, where 0.5 was allowed and predicting no change gives 1.03", "least_change_taken_as_resolved": "0.65 eV"}}, "failed": {"barrier for electrons": "an error in a change of 1.63 eV, against a bar of 0.50 and 1.60 for predicting no change"}}, "known_limit": "Against 12 measured cases on GaN and SiC, ten of this method's conduction edges were within about 0.8 eV, as often high as low. MgO's was about 3 eV too low, and that of an oxide of Al and Ti 1.5 eV too high. So a change in the barrier for electrons between insulators was no better than predicting none.", "caveats": ["By our own rule, a cell is partly crystallised if its cations' strongest Bragg peak is over half a perfect crystal's. Glassy ones have 0.15 to 0.4 of it, and some lie between.", "The hybrid's gaps of these glasses can miss those of real films by about 2 eV either way. Silica's is 9.9 eV against a measured 8.9 (Afanas'ev and Stesmans, 2000), and MgO's barriers on GaN are 2.3 eV for holes and 0.1 for electrons, against a measured 1.2 and 2.8 (Supardan and colleagues, 2019)."], "quench_ps": 13.8, "partly_crystallised": false, "density_g_cm3": 2.802, "optical_permittivity_zz": 2.247, "gap_ev": {"r2scan": 4.936, "hse06": 6.158, "dielectric_dependent_pbe0": 9.065, "dielectric_dependent_pbe0_with_vibrations": 8.445}, "cations": {"Ge": {"anions_around": 4.0, "median_bond_angstrom": 1.746}, "Si": {"anions_around": 4.0, "median_bond_angstrom": 1.623}}, "largest_force_left_ev_angstrom": 0.035, "structure_from_learned_potential": {"lattice_angstrom": [[12.074, 0.0, 0.0], [0.0, 12.074, 0.0], [0.0, 0.0, 12.074]], "sites_fractional": [["O", 0.7837, 0.8561, 0.414], ["O", 0.4925, 0.0037, 0.146], ["O", 0.687, 0.7057, 0.2594], ["Si", 0.9524, 0.6313, 0.2927], ["Ge", 0.1535, 0.4708, 0.762], ["O", 0.832, 0.2068, 0.9114], ["O", 0.4926, 0.4911, 0.8787], ["Si", 0.9959, 0.9025, 0.9377], ["Ge", 0.8073, 0.7327, 0.4876], ["O", 0.1995, 0.2436, 0.184], ["Ge", 0.233, 0.7457, 0.9378], ["O", 0.3391, 0.0213, 0.9148], ["O", 0.8625, 0.6385, 0.7733], ["Ge", 0.4933, 0.3563, 0.1175], ["Si", 0.3243, 0.3, 0.7159], ["Ge", 0.8552, 0.0819, 0.8367], ["Si", 0.6536, 0.0407, 0.7081], ["O", 0.4741, 0.03, 0.5071], ["Si", 0.4779, 0.9311, 0.5978], ["O", 0.6776, 0.6623, 0.4731], ["O", 0.4607, 0.8092, 0.5478], ["O", 0.2403, 0.7572, 0.5843], ["Si", 0.6343, 0.6217, 0.3493], ["Si", 0.9497, 0.0708, 0.3332], ["O", 0.9319, 0.0766, 0.7111], ["O", 0.3741, 0.4273, 0.0731], ["O", 0.6795, 0.4982, 0.3261], ["Ge", 0.8696, 0.1352, 0.5927], ["O", 0.2895, 0.6137, 0.9518], ["Si", 0.2587, 0.2657, 0.4842], ["O", 0.4996, 0.6214, 0.3278], ["O", 0.798, 0.3264, 0.1862], ["O", 0.9977, 0.3392, 0.2613], ["O", 0.2112, 0.4488, 0.2812], ["O", 0.2427, 0.2586, 0.6163], ["Si", 0.6088, 0.3872, 0.355], ["Si", 0.4668, 0.9145, 0.2443], ["O", 0.2577, 0.381, 0.7988], ["O", 0.0927, 0.7195, 0.9663], ["O", 0.0786, 0.5002, 0.8794], ["O", 0.1177, 0.5358, 0.1056], ["O", 0.4903, 0.1432, 0.3141], ["O", 0.8427, 0.1344, 0.285], ["Ge", 0.0474, 0.5833, 0.9904], ["O", 0.0622, 0.1139, 0.2698], ["O", 0.2194, 0.5829, 0.7038], ["O", 0.7805, 0.8975, 0.1763], ["O", 0.1252, 0.9387, 0.9167], ["O", 0.242, 0.7786, 0.7981], ["O", 0.3866, 0.9621, 0.6942], ["Si", 0.9105, 0.3982, 0.1794], ["Si", 0.4112, 0.0744, 0.398], ["O", 0.3727, 0.9662, 0.3266], ["O", 0.7354, 0.0083, 0.8092], ["O", 0.9369, 0.0883, 0.4694], ["O", 0.6109, 0.3987, 0.0403], ["O", 0.3112, 0.1521, 0.4369], ["O", 0.0877, 0.6257, 0.2979], ["O", 0.9031, 0.5255, 0.2227], ["Ge", 0.9568, 0.261, 0.9688], ["Ge", 0.1381, 0.3262, 0.2865], ["O", 0.9224, 0.7394, 0.2219], ["Ge", 0.4088, 0.0648, 0.7947], ["O", 0.1414, 0.2809, 0.4228], ["O", 0.9039, 0.5876, 0.98], ["O", 0.5581, 0.4091, 0.4769], ["O", 0.4667, 0.2153, 0.1019], ["O", 0.7254, 0.1098, 0.614], ["O", 0.2005, 0.0445, 0.0938], ["O", 0.9553, 0.9432, 0.2886], ["O", 0.9454, 0.3835, 0.048], ["O", 0.8568, 0.4273, 0.8118], ["Si", 0.2376, 0.971, 0.9868], ["Si", 0.9126, 0.8669, 0.1855], ["Si", 0.1214, 0.1392, 0.1492], ["Si", 0.9269, 0.7467, 0.7292], ["O", 0.5156, 0.3739, 0.2592], ["O", 0.5815, 0.9081, 0.3157], ["Ge", 0.4325, 0.4387, 0.539], ["Si", 0.3913, 0.686, 0.2774], ["O", 0.9276, 0.0164, 0.9373], ["Ge", 0.3606, 0.7092, 0.522], ["O", 0.0533, 0.4238, 0.6689], ["Ge", 0.4048, 0.5409, 0.9877], ["O", 0.9034, 0.6454, 0.418], ["O", 0.5294, 0.6017, 0.0437], ["O", 0.8557, 0.779, 0.6172], ["Ge", 0.9495, 0.3461, 0.7336], ["O", 0.4134, 0.5802, 0.5606], ["O", 0.8858, 0.2781, 0.6221], ["Si", 0.1797, 0.5631, 0.222], ["O", 0.025, 0.2757, 0.8399], ["O", 0.2825, 0.8477, 0.0255], ["O", 0.3199, 0.7182, 0.3853], ["O", 0.43, 0.3647, 0.6631], ["O", 0.5494, 0.1011, 0.7721], ["O", 0.7095, 0.5514, 0.907], ["O", 0.9404, 0.8327, 0.8338], ["Si", 0.5272, 0.1289, 0.1846], ["O", 0.6889, 0.2792, 0.3608], ["O", 0.9767, 0.8731, 0.0689], ["O", 0.0288, 0.1734, 0.0585], ["Si", 0.7483, 0.2221, 0.2541], ["Si", 0.5985, 0.5106, 0.9642], ["Ge", 0.7076, 0.8458, 0.2899], ["O", 0.6586, 0.1554, 0.1802], ["O", 0.2992, 0.6238, 0.2002], ["O", 0.3521, 0.1948, 0.7893], ["Si", 0.1849, 0.7121, 0.6959], ["O", 0.4316, 0.7922, 0.2059], ["O", 0.6021, 0.9317, 0.6494], ["O", 0.0522, 0.7219, 0.6896], ["O", 0.3336, 0.374, 0.4557], ["Si", 0.8375, 0.548, 0.868]]}, "structure_after_r2scan": {"lattice_angstrom": [[12.192, -0.084, 0.157], [-0.084, 12.39, -0.538], [0.157, -0.538, 11.604]], "sites_fractional": [["O", 0.7756, 0.8509, 0.4197], ["O", 0.5059, 0.9935, 0.1294], ["O", 0.6926, 0.6957, 0.2491], ["Si", 0.9605, 0.6376, 0.2919], ["Ge", 0.1537, 0.4688, 0.7495], ["O", 0.839, 0.2039, 0.923], ["O", 0.5082, 0.4854, 0.8823], ["Si", 0.9956, 0.9064, 0.9354], ["Ge", 0.8003, 0.733, 0.4891], ["O", 0.1985, 0.2464, 0.1908], ["Ge", 0.2408, 0.736, 0.9468], ["O", 0.3237, 0.0483, 0.9185], ["O", 0.8539, 0.6348, 0.7889], ["Ge", 0.4868, 0.3425, 0.1088], ["Si", 0.3312, 0.3168, 0.7259], ["Ge", 0.8492, 0.0751, 0.846], ["Si", 0.6452, 0.0445, 0.7202], ["O", 0.4698, 0.0343, 0.4997], ["Si", 0.467, 0.9445, 0.5934], ["O", 0.6754, 0.6597, 0.468], ["O", 0.4448, 0.8211, 0.5461], ["O", 0.2283, 0.7493, 0.5829], ["Si", 0.6324, 0.6188, 0.3375], ["Si", 0.9387, 0.0764, 0.331], ["O", 0.9236, 0.0736, 0.7135], ["O", 0.3729, 0.4112, 0.0592], ["O", 0.6683, 0.495, 0.3062], ["Ge", 0.8593, 0.1333, 0.6018], ["O", 0.322, 0.6203, 0.9368], ["Si", 0.2647, 0.2667, 0.4848], ["O", 0.5003, 0.6295, 0.3196], ["O", 0.8124, 0.3187, 0.1895], ["O", 0.0035, 0.3552, 0.2766], ["O", 0.2156, 0.4582, 0.2924], ["O", 0.2554, 0.2614, 0.6228], ["Si", 0.5996, 0.3913, 0.3482], ["Si", 0.4738, 0.9083, 0.226], ["O", 0.2528, 0.3955, 0.8108], ["O", 0.1219, 0.7102, 0.0269], ["O", 0.0809, 0.5401, 0.8592], ["O", 0.1313, 0.51, 0.0975], ["O", 0.4954, 0.1386, 0.3067], ["O", 0.8304, 0.1342, 0.289], ["Ge", 0.0585, 0.5825, 0.0028], ["O", 0.0464, 0.1255, 0.2673], ["O", 0.2124, 0.5651, 0.6672], ["O", 0.7847, 0.8787, 0.172], ["O", 0.1222, 0.943, 0.9118], ["O", 0.2086, 0.7499, 0.8049], ["O", 0.3762, 0.989, 0.6922], ["Si", 0.9179, 0.3993, 0.1889], ["Si", 0.4117, 0.0744, 0.3882], ["O", 0.3769, 0.9648, 0.3089], ["O", 0.7265, 0.0079, 0.8172], ["O", 0.9285, 0.0914, 0.4722], ["O", 0.6099, 0.3862, 0.0417], ["O", 0.3108, 0.1523, 0.4267], ["O", 0.0944, 0.6294, 0.2905], ["O", 0.9064, 0.5276, 0.2271], ["Ge", 0.9664, 0.2589, 0.9702], ["Ge", 0.1418, 0.3383, 0.2982], ["O", 0.9349, 0.7399, 0.2217], ["Ge", 0.4041, 0.0892, 0.8038], ["O", 0.1465, 0.2876, 0.4322], ["O", 0.9167, 0.5922, 0.9979], ["O", 0.5558, 0.4278, 0.4779], ["O", 0.4693, 0.201, 0.0898], ["O", 0.7173, 0.1109, 0.627], ["O", 0.1949, 0.0416, 0.1038], ["O", 0.9502, 0.9492, 0.288], ["O", 0.9567, 0.3831, 0.0526], ["O", 0.8632, 0.4302, 0.8244], ["Si", 0.2338, 0.9754, 0.9823], ["Si", 0.9161, 0.8599, 0.1844], ["Si", 0.1196, 0.1438, 0.1508], ["Si", 0.9204, 0.7299, 0.7301], ["O", 0.5005, 0.3671, 0.2586], ["O", 0.5827, 0.9, 0.3038], ["Ge", 0.4278, 0.4536, 0.5409], ["Si", 0.3976, 0.6864, 0.2625], ["O", 0.9173, 0.0092, 0.944], ["Ge", 0.353, 0.7149, 0.5162], ["O", 0.0536, 0.4076, 0.6609], ["Ge", 0.4088, 0.5313, 0.9924], ["O", 0.909, 0.6575, 0.4219], ["O", 0.5268, 0.5836, 0.0715], ["O", 0.8408, 0.7688, 0.6305], ["Ge", 0.9499, 0.3449, 0.7377], ["O", 0.4106, 0.5938, 0.551], ["O", 0.8741, 0.2733, 0.6317], ["Si", 0.1879, 0.5572, 0.218], ["O", 0.0295, 0.2806, 0.8368], ["O", 0.2921, 0.8605, 0.0043], ["O", 0.3205, 0.7245, 0.3734], ["O", 0.4253, 0.3922, 0.6705], ["O", 0.5473, 0.1076, 0.7968], ["O", 0.7186, 0.5481, 0.9408], ["O", 0.9509, 0.8229, 0.8319], ["Si", 0.5331, 0.1216, 0.1702], ["O", 0.6784, 0.2877, 0.3543], ["O", 0.9814, 0.8692, 0.0645], ["O", 0.0428, 0.1737, 0.0466], ["Si", 0.7474, 0.2226, 0.2492], ["Si", 0.6036, 0.5006, 0.981], ["Ge", 0.7071, 0.8347, 0.2868], ["O", 0.6622, 0.1557, 0.1636], ["O", 0.308, 0.6122, 0.1853], ["O", 0.3709, 0.2241, 0.8009], ["Si", 0.1683, 0.6891, 0.6845], ["O", 0.4346, 0.7855, 0.1863], ["O", 0.588, 0.9427, 0.648], ["O", 0.0368, 0.6907, 0.6714], ["O", 0.3392, 0.3707, 0.4556], ["Si", 0.8421, 0.5504, 0.8867]]}, "run_times": ["r²SCAN and HSE06 on the channel's crystal in our DFT code (4 atoms): 11 s on 16 vCPUs (Intel Xeon).", "melt, quench and vibrations of the glass with PET-MAD, 6 runs (114 atoms): 1,279 to 2,424 s each on 4 vCPUs (AMD EPYC, Intel Xeon).", "r²SCAN relaxation of the glass in our DFT code, 6 runs (114 atoms): 92 to 279 s each on 16 vCPUs (AMD EPYC, Intel Xeon).", "levels of the glass in our DFT code, once with HSE06 and twice with dielectric-dependent PBE0, 6 runs (114 atoms): 265 to 495 s each on 16 vCPUs (AMD EPYC, Intel Xeon).", "melt and quench of the insulator on the channel with PET-MAD, 10 runs (297 atoms): 797 to 2,267 s each on 16 vCPUs (AMD EPYC, Intel Xeon).", "r²SCAN relaxation of the stack in our DFT code, 10 runs (387 atoms): 276 to 1,215 s each on 16 vCPUs (AMD EPYC, Intel Xeon)."]}